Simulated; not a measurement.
{"formula": "In2Ir2O7", "space_group": "Fd-3m", "property": "relaxed structure and formation energy", "method": {"name": "r²SCAN", "program": "Our DFT code, and our DFT code for spin–orbit coupling, in r²SCAN's locally collinear form", "known_error": "On oxides and halides in our tests, it missed measured formation enthalpies by 0.07 eV per atom and volumes by 1% on average. Its competing phases and elements may have used any of our builds. Put on one zero, their energies agreed within 0.13 meV per atom in nine of ten, but about one magnetic run in fifty ended in another state."}, "notes": ["A learned potential took the relaxation's first steps, and DFT finished it. No distortion of lower symmetry was looked for, except any that an order of spins or orbitals brings, so the crystal may be unstable against one.", "The values with spin–orbit coupling rest on a further run, with no atom moved and the spins started along c. All the others leave it out. In our tests on six compounds, our DFT code and VASP differed by 0.01 eV per atom on average in the coupling's effect on the formation energy.", "The hull is built from a list of measured and predicted phases of these elements, in the same method. Most of those were relaxed by a learned potential and then loosely by DFT, which in a few left the potential's cell as it was.", "In our tests the cohesive energies of 22 transition metals missed by 0.4 eV per atom on average, and a compound carries its elements' errors in proportion.", "The states at the Fermi level are averaged over about 0.1 eV.", "A label such as O1 counts that element's sites, in the structure's order.", "The formation energy is relative to tetragonal In, fcc Ir and O₂ molecules.", "Our list of phases has no other structure of this formula, so none was compared.", "Without a U, r²SCAN can turn an insulating oxide or halide with moments into a metal.", "The magnetic orders were compared without spin–orbit coupling, which is strong on Ir, and can change which is lowest.", "r²SCAN can give a metal moments that are too large, or that the real one lacks, and can choose the wrong order."], "caution": "Some of these results are doubtful; see the notes after them.", "structure": {"origin_choice": 2, "cell": {"a": 10.007}, "sites": [["In", "16c", 0, 0, 0], ["Ir", "16d", 0.5, 0.5, 0.5], ["O", "8a", 0.125, 0.125, 0.125], ["O", "48f", 0.4117, 0.125, 0.125]], "relaxed_in": "r²SCAN", "before_relaxation": {"source": "a calculated one from the Alexandria database", "space_group": "Fd-3m", "origin_choice": 2, "cell": {"a": 10.143}, "sites": [["In", "16c", 0, 0, 0], ["Ir", "16d", 0.5, 0.5, 0.5], ["O", "8a", 0.125, 0.125, 0.125], ["O", "48f", 0.4131, 0.125, 0.125]]}}, "values": {"formation_energy_eV_per_atom": -1.317, "energy_above_hull_meV_per_atom": 42, "cohesive_energy_eV_per_atom": 4.86, "band_gap_eV": 0.0, "states_at_fermi_level_per_eV_per_atom": 0.37, "unenhanced_sommerfeld_coefficient_mJ_per_K2_per_mol_of_atoms": 0.87, "density_g_per_cm3": 9.62, "volume_Å3_per_atom": 11.39, "magnetic_order": "ferromagnetic", "kind_of_order_is_decided_in_this_method": true, "net_moment_μB_per_formula_unit": 2.0, "formation_energy_with_spin_orbit_eV_per_atom": -1.334, "band_gap_with_spin_orbit_eV": 0.0, "states_at_fermi_level_with_spin_orbit_per_eV_per_atom": 0.3, "dimensions_of_bonding": 3, "is_polar": false, "nearest_neighbours_Å": {"Ir–O": 1.98, "In–O": 2.17}, "neighbours": {"In": "8 O (2 at 2.17 and 6 at 2.40 Å)", "Ir": "6 O at 1.98 Å [IrO₆ octahedron, angles 80 to 100°]", "O1": "4 In at 2.17 Å", "O2": "2 Ir at 1.98 Å (127° apart) and 2 In at 2.40 Å"}, "shortest_distances_of_other_pairs_Å": {"In–In": 3.54, "In–Ir": 3.54, "Ir–Ir": 3.54}, "lowest_mixture_of_other_formulas": [{"formula": "IrO2", "space_group": "P4_2/mnm", "share_of_atoms": 0.545, "formation_energy_eV_per_atom": -0.949, "structure_is_from": "the Materials Project"}, {"formula": "In2O3", "space_group": "Ia-3", "share_of_atoms": 0.455, "formation_energy_eV_per_atom": -1.851, "structure_is_from": "the Materials Project"}], "energy_above_that_mixture_meV_per_atom": 42}, "notes_on_the_results": {"notes": ["Through its 8 O, In shares edges with 6 In and 6 Ir. Through its 6 O, Ir shares edges with 6 In, and corners with 6 Ir (Ir–O–Ir 127°).", "The relaxed crystal is itself among the listed phases, one built by analogy.", "The Ir ions lie on a symmetry axis and, by a rough count from the net moment, may have their d level partly filled. Uniform strains that split it led to no clearly lower state, but no run started from a Jahn–Teller distortion that alternates from ion to ion. So r²SCAN could have missed a gap that needs such a distortion, or an order of the orbitals or charges.", "With spin–orbit coupling, Ir's spin density can point many ways within each atom, and r²SCAN has no unique form for that. The run with it takes the locally collinear form, which follows the spin's direction at each point. The gap and Ir's spin can depend strongly on that choice, and on the code. The projected form, which is our DFT code's default and takes only the spin along one axis, tends to give narrower gaps, and the multicollinear form wider ones. None is known to be the most accurate. We haven't tested this form's energies or densities of states against another code."]}, "run_times": {"relaxation_and_ground_state": ["The learned potential PET-MAD, first guess at the structure, which DFT may not use (22 atoms): 10 s on 4 vCPUs (Intel Xeon).", "Our DFT code, r²SCAN single point, 7 runs (22 atoms, 4×4×4 k-mesh): from 9 s (light settings) to 18 s (spin-polarised, light settings) on 4 vCPUs (AMD EPYC), summing to 1.7 min.", "Our DFT code, r²SCAN single point, 7 runs (spin-polarised): from 11 s (22 atoms, 4×4×4 k-mesh, light settings) to 64 s (44 atoms, 245 k-points) on 16 vCPUs (AMD EPYC), summing to 2.5 min.", "Our DFT code, r²SCAN relaxation, 5 runs (spin-polarised): from 14 s (22 atoms, 6×6×6 k-mesh, 5 steps) to 1.9 min (44 atoms, 72 k-points, 6 steps) on 16 vCPUs (AMD EPYC), summing to 6.5 min.", "Our DFT code, r²SCAN single point, 3 runs (22 atoms, 4×4×4 k-mesh, spin-polarised, light settings): 38 to 59 s each on 4 vCPUs (AMD EPYC), summing to 2.3 min.", "Our DFT code, r²SCAN single point (22 atoms, 4×4×4 k-mesh, spin-polarised, light settings): 39 s on 16 vCPUs (AMD EPYC).", "Our DFT code, r²SCAN single point with band energies, 2 runs (22 atoms, 8×8×8 k-mesh, spin-polarised): 12 s (bands at 6 k-points) and 18 s (bands at 45 k-points) on 16 vCPUs (AMD EPYC).", "Our DFT code, r²SCAN single point (22 atoms, 4×4×4 k-mesh, with the density of states on a finer mesh, spin-polarised): 14 s on 16 vCPUs (Intel Xeon).", "Our DFT code, r²SCAN+SOC single point (22 atoms, 4×4×4 k-mesh, with the density of states on a finer mesh): 1.7 min on 16 vCPUs (Intel Xeon).", "Together these used 3.5 vCPU-hours."]}}